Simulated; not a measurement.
{"formula": "ScMnAl5", "space_group": "P4/mmm", "property": "electric field gradients and quadrupole couplings", "method": {"name": "r²SCAN", "program": "dft", "known_error": "In our tests on 74 crystals, none a known magnet or with a U, 83 quadrupole couplings lay typically 10% from the measured ones, but small ones can be far off, and in four salts with nearly degenerate d orbitals Fe's Mössbauer splittings were mostly 1.6 to 3 times too large."}, "notes": ["The gradients are for atoms at rest. Vzz is the tensor's principal value of largest size. A coupling is the size of eQVzz/h, for the isotope's tabulated quadrupole moment Q (Stone, IAEA, INDC(NDS)-0833, 2021). A site's number counts its element's sites in the structure's order.", "The gradients are those of the magnetic state, whose order, uneven filling of the orbitals or slight distortion can give a site a gradient or an asymmetry that the structure's symmetry forbids. Where it makes a site's atoms differ, the largest is given. An NQR line leaves out the hyperfine field of that order, which would split it.", "The remaining notes are on the crystal's structure and ground state.", "r²SCAN can give a metal moments that are too large, or that the real one lacks, and can choose the wrong order."], "caution": "Some of these results are doubtful; see the notes after them.", "values": {"sites": {"Sc": {"Vzz_1e21_V_per_m2": -1.82, "asymmetry": 0.0, "isotope": "45Sc", "quadrupole_coupling_size_MHz": 9.66, "highest_NQR_line_MHz": 2.07}, "Mn": {"Vzz_1e21_V_per_m2": 1.05, "asymmetry": 0.0, "isotope": "55Mn", "quadrupole_coupling_size_MHz": 8.35, "highest_NQR_line_MHz": 2.51}, "Al1": {"Vzz_1e21_V_per_m2": 1.36, "asymmetry": 0.0, "Vzz_axis": "along c", "isotope": "27Al", "quadrupole_coupling_size_MHz": 4.81, "highest_NQR_line_MHz": 1.44}, "Al2": {"Vzz_1e21_V_per_m2": 3.52, "asymmetry": 0.61, "Vzz_axis": "at right angles to c", "isotope": "27Al", "quadrupole_coupling_size_MHz": 12.5, "highest_NQR_line_MHz": 3.52}}}, "structure": {"cell": {"a": 4.209, "c": 6.683}, "sites": [["Sc", "1a", 0, 0, 0], ["Mn", "1b", 0, 0, 0.5], ["Al", "1c", 0.5, 0.5, 0], ["Al", "4i", 0, 0.5, 0.2989]], "relaxed_in": "r²SCAN", "starting_structure": "a calculated one from the Alexandria database"}, "ground_state": {"method": "r²SCAN", "program": "dft", "energy_above_hull_meV_per_atom": 64, "magnetic_order": "antiferromagnetic"}, "notes_on_the_results": {"notes": ["By Löwdin's projections, Al1's p orbital along the axis of Vzz holds 0.69 electrons, and the two across it 0.79 each on average; Al2's p orbital along the axis of Vzz holds 0.61 electrons, and the two across it 0.81 each on average. These counts move charge from anions to cations, so they compare only between sites with like neighbours, and to about 0.03 electron. In our tests such counts followed large changes of a gradient, but not always those of about 10%.", "At Sc and Mn, a coarser mesh of k-points may change the gradient by up to a quarter, or by 0.04 × 10²¹ V/m² where it is small.", "The remaining notes are on the crystal's structure and ground state.", "Against the structure on which the magnetic orders were first compared, the lowest one's relaxation strains the crystal by up to 1.1%."]}, "run_times": {"this_property": ["r²SCAN single point with electric field gradients, 2 runs (14 atoms, spin-polarised): 17 s (360 k-points) and 42 s (768 k-points) on 16 vCPUs (AMD EPYC).", "r²SCAN single point (14 atoms, 360 k-points, spin-polarised): 27 s on 16 vCPUs (AMD EPYC).", "Together these used 23 vCPU-minutes."]}}